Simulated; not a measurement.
{"title": "A matched pair for the selective deposition of HfO₂: Hf(NMe₂)₄, with aniline as the inhibitor, on oxidised W and on HfO₂", "precursor": "Hf(NMe₂)₄ [tetrakis(dimethylamido)hafnium]", "inhibitor": "aniline", "co-reactant": "H₂O [water]", "series": ["Selective deposition: Hf(NMe₂)₄ [tetrakis(dimethylamido)hafnium], after aniline, on two surfaces. The first is each member in turn, and the second is amorphous HfO₂ with 6.7 OH per nm²", "Selective deposition: Hf(NMe₂)₄ [tetrakis(dimethylamido)hafnium], after each inhibitor, on two surfaces. The first is amorphous WO₃ with 4.1 OH per nm² (a model of tungsten's native oxide), and the second is amorphous HfO₂ with 6.7 OH per nm²"], "method": "Plane-wave PAW DFT, on periodic slabs. Learned potentials quenched any glass and proposed the poses and paths, and r²SCAN+rVV10 refined the lowest, so it gives the structures, bond lengths and charges. The other functionals' energies are single points on those structures, with hybrids only where the slab has a gap. A lower pose or path may exist, and only a few sorts of first reaction were searched. On a layer those were up to three sorts at what is left of the surface, and one attack on the inhibitor.", "known_errors": "Such calculations failed our test of whether they predict a measured selectivity. A kinetic rule, which we fixed beforehand, turned their energies into a call of growth on one surface, on the other, or with no selectivity. It was right for 22 of 50 published cases (44%), where always saying “no selectivity” is right for 25. Of the 25 selective cases it got 6 and had 3 backwards, and it called 9 of the other 25 selective. Where all the functionals agreed it was right for 19 of 38. On 24 further cases it got 11, as does that same guess. This tests the slabs, the energies and that rule together, and says nothing of any one energy's accuracy. The simpler comparisons of rates that are given here weren't tested themselves, and neither they nor the methods' agreement should be read as a forecast of whether or where a film grows. Each surface is one small, ideal patch, which is taken to stay as it is. A rate is that of the most reactive site that was found, however scarce, so a face with few such sites can seem as reactive as one with many. Steps, grain boundaries, dirt, later reactions, the precursor's decomposition in the gas and the growth of nuclei are left out, so a ratio of first steps' rates isn't a film's selectivity. This method's transition states missed our check against measurements: r²SCAN+rVV10 put 18 of 19, mostly of small molecules on silicon and metals, lower against the gas than experiments do, and was off by 0.38 eV on average (76% of their mean size, or 3.7 decades in a rate at 250 °C), and rev-vdW-DF2 by 0.30 eV (59%). A second check judged r²SCAN+rVV10's mean errors by pass marks that we fixed beforehand. Its measurements are mostly of small molecules, and its desorptions mostly of weakly bound ones, near 200 K. The 55 free-energy barriers to desorption from metals were 22% off, mostly too high, which passes, but is no better than guessing one value for all (rev-vdW-DF2 was 30% off, mostly too low, and misses). Without Au and Ag r²SCAN+rVV10's error is 32%, which would miss. The 31 on bare oxides and graphite were 18% off, which passes (rev-vdW-DF2 was 29% off, and misses). The 20 prefactors of desorption were 1.5 decades off, mostly too high, which only just passes, but is no better than guessing one value for all. The 16 free-energy barriers to a first reaction on metals were 26% off, mostly too low, which misses (rev-vdW-DF2 was 26% off, mostly too low, and misses). The 14 free-energy barriers to a layer's decomposition on metals were 51% off, mostly too high, which misses, and is no better than guessing one value for all (rev-vdW-DF2 was 50% off, and misses). The worst was four times too high, in a perfect layer that left its fragments no free site, and 3 more layers gave no value. The 10 chances that a precursor reacts at a collision were 4.2 decades off, too high in 8, which misses, and is no better than guessing one value for all (rev-vdW-DF2 was 4.0 decades off, too high in 8, and misses). About half of those references are our estimates from the dose that saturates a face, whereas the calculation is for its best site. The 12 chances that H₂ or CH₄ reacts at a collision with a metal were 1.6 decades off, too high in 12, which passes (rev-vdW-DF2 was 1.0 decades off, too high in 10, and passes). The 43 full layers' densities were 27% off, which misses. On metals the outcome was right for 42 of 43 molecules that react on heating, and 18 of 27 that leave whole, which misses. Another 5 of its slowest cases hadn't ended. No rate was checked for a precursor of Mo, Ru or Hf, on a native oxide, or for any precursor on a layer.", "definitions": "Energies are electronic ones, in eV, with no zero-point term. A binding energy, a top and a reaction energy count from the surface and the molecule apart, and are negative where they lie lower. A reaction's top is its highest saddle, or what stands in for one, and its products may lie higher still. Its barrier is that top above the whole molecule's bound state, as it's given. No barrier was searched between that state and the gas or a path's start, so the desorption barrier is taken as the binding's size. A reaction's values are those of the site where its path was followed, and its product may lie lower at another. A table of the fastest reaction's rates takes each method's own fastest at each temperature. But on a layer each reaction's way in from the gas was followed too, and gives the top where it's the harder step. A layer's loss counts from the intact layer, with any co-reactant apart. It's that of one of the better-held molecules, so a weaker one may go sooner, and the last ones later. A method that has no value for it is given r²SCAN+rVV10's in the fates. Those and the uptakes are a freshly dosed layer's, before any co-reactant. A star marks what is bound to the surface, and ·H a molecule or ligand that has taken up a hydrogen.", "rates": {"about": "Rates are by transition-state theory, from each named method's energies on r²SCAN+rVV10's structures, with a value for each temperature. The spread is the range of the methods' logarithms. rev-vdW-DF2 and optB88-vdW are close kin, so their agreement shows little. Gases are ideal, with their translation, rigid rotation, symmetry number and spin. Calculated vibrations are r²SCAN+rVV10's harmonic ones, of the whole molecule and of the surface's light atoms that it engages. A small imaginary one counts as real, and any under 50 cm⁻¹ is raised to that. Estimated vibrations come from a rule of ours, which turns a gas's rigid motions into soft vibrations and is fitted to calculated ones, so their prefactors are only typical ones. On 919 calculated states, most of them outside that fit, it misses the free energy's thermal part by 12% on average (about 13-fold in a rate at 280 °C), and by far more with bulky ligands, so it's shifted to match a like calculated state where there is one. For a bulky precursor that is bonded or reacting on an insulator's layer, that shift instead comes from fits of ours to how tightly its structure is held, made on about 4,000 calculated states. With each face left out in turn, they miss those states' thermal part by 5% on average (about threefold in a rate at 250 °C). They're less sure in the most crowded states, and at a top that is no saddle. Every site is taken to cover 0.2 nm², to match the calculated one, to ignore its neighbours and to trap each molecule that strikes it while it's empty. Desorption follows from that by detailed balance. “At once” marks a constant over kT/h, about 10¹³ s⁻¹, where this theory fails and no spread is given. A reaction's rate is how fast an unreacted site is converted for good, if that were its only reaction. A product can fall back until its by-product leaves, or until a further step uses it up, which is assumed to take a second. Only the time that a site spends unreacted is counted, so a rate can exceed that step's. A reaction with no barrier, whose product lies below the bound molecule, is taken straight from the gas, with no wait as that molecule, so its rate is an upper limit. A layer's group that leaves as a molecule counts as lost only once it's in the gas. The rate includes the wait for a molecule, so it can't exceed the collisions, and methods that all reach that limit may still differ on the barrier. Tunnelling, other conformers and a weakly bound molecule's free gliding are left out, so the spread isn't the whole error. These are single steps on an ideal face, and not rates of growth.", "celsius": [150, 250, 350], "pressures_Pa": {"precursor": 10, "inhibitor": 100, "co-reactant": 100}}, "surfaces": {"oxidised W": {"is": "amorphous WO₃ with 4.1 OH per nm² (a model of tungsten's native oxide)", "note": "This is one patch of 1.5 nm² of one glass, whose sites differ from each other and from other patches'. All of its W is W(VI), where a real native oxide has lower oxides and the metal beneath it, which can take or give electrons.", "slab's_band_edges_from_the_vacuum_eV": {"r²SCAN+rVV10": {"highest_filled": -8.19, "lowest_empty": -5.36}, "HSE06-D3(BJ)": {"highest_filled": -8.97, "lowest_empty": -5.14}}}, "HfO₂": {"is": "amorphous HfO₂ with 6.7 OH per nm²", "note": "This is one patch of 1.2 nm² of one glass, whose sites differ from each other and from other patches'.", "slab's_band_edges_from_the_vacuum_eV": {"r²SCAN+rVV10": {"highest_filled": -5.69, "lowest_empty": -1.4}, "HSE06-D3(BJ)": {"highest_filled": -6.39, "lowest_empty": -1.07}}}}, "precursor_on_the_clean_surfaces": {"oxidised W": {"cell": "1.46 nm², 105 atoms before the gas, 1×1 k-points and 540 eV", "doubts": ["Some of these results are doubtful; see the notes after them."], "whole_molecule": {"held_by": "1 bond between its Hf and the face's O and 1 bond between its N and the face's W", "shortest_distances_Å": {"its Hf to the face's O": 2.21, "its N to the face's W": 2.15}, "its_most_stretched_bond": "Hf–N, by 12%", "bader_charge_of_the_bound_molecule_e": 0.33, "binding_energy_eV": {"r²SCAN+rVV10": -1.95, "rev-vdW-DF2": -1.63, "optB88-vdW": -2.04, "HSE06-D3(BJ)": -1.67, "spread": "0.41 eV (21%)"}, "vibrations": "calculated", "desorption": {"log10_rate_constant_per_second": {"r²SCAN+rVV10": [0.3, 4.4], "rev-vdW-DF2": [4.1, 7.5, 9.7], "optB88-vdW": [-0.8, 3.5, 6.4], "HSE06-D3(BJ)": [3.7, 9.5]}}}, "fastest_reaction_by_r²SCAN+rVV10_at_250_C": {"equation": "Hf(NMe₂)₄ → HfC₈H₂₄N₄(H₂)*, with what it took from the face in brackets", "doubts": ["Some of these results are doubtful; see the notes after them."], "sort": "a reaction in which the face's O–H bond parts", "bader_charge_of_the_gas's_atoms_at_its_end_e": 0.83, "reaction_energy_eV": {"r²SCAN+rVV10": -3.5, "rev-vdW-DF2": -3.1, "optB88-vdW": -3.56, "HSE06-D3(BJ)": -3.72, "ωB97M-V": -3.63, "spread": "0.62 eV (18%)"}, "vibrations": "calculated", "notes_on_the_results": {"doubts": ["No barrier was found on the path to its product, so its rate is an upper limit."]}}, "other_reactions": [{"equation": "Hf(NMe₂)₄ → Hf(NMe₂)₃* + NMe₂*", "doubts": ["Some of these results are doubtful; see the notes after them."], "r²SCAN+rVV10": {"reaction_energy_eV": -2.1}, "notes_on_the_results": {"doubts": ["At 250 °C its product mostly falls back.", "Another proposed path, which might be lower, came to nothing in DFT."]}}, {"equation": "O–H* + Hf(NMe₂)₄ → O–Hf(NMe₂)₃* + HNMe₂, with further changes of bonds", "doubts": ["Some of these results are doubtful; see the notes after them."], "notes_on_the_results": {"doubts": ["Its top is a constrained structure, and no saddle.", "A neighbouring proton served, and at the path's end its group hasn't got the reacting group's own in return.", "Bonds other than its own changed too, and the energies include that."]}}], "notes_on_the_results": {"doubts": ["D3's coefficients for W switch near these structures, by a step of about 0.13 eV for each such atom, so HSE06-D3(BJ)'s values are less sure."]}}, "HfO₂": {"cell": "1.19 nm², 105 atoms before the gas, 1×1 k-points and 540 eV", "doubts": ["Some of these results are doubtful; see the notes after them."], "whole_molecule": {"held_by": "1 bond between its Hf and the face's O, 1 bond between its N and the face's Hf and 1 hydrogen bond between its N and the face's H", "shortest_distances_Å": {"its Hf to the face's O": 2.13, "its N to the face's Hf": 2.33, "its N to the face's H": 1.88}, "its_most_stretched_bond": "Hf–N, by 11%", "bader_charge_of_the_bound_molecule_e": 0.07, "binding_energy_eV": {"r²SCAN+rVV10": -2.19, "rev-vdW-DF2": -1.83, "optB88-vdW": -2.14, "HSE06-D3(BJ)": -2.18, "ωB97M-V": -2.24, "spread": "0.41 eV (19%)"}, "vibrations": "calculated", "desorption": {"log10_rate_constant_per_second": {"r²SCAN+rVV10": [-2.5, 2.2, 5.5], "rev-vdW-DF2": [5.7, 8.3], "optB88-vdW": [-1.9, 2.7, 5.9], "HSE06-D3(BJ)": [-2.4, 2.3, 5.5], "ωB97M-V": [-3.2, 5.0]}}}, "fastest_reaction_by_r²SCAN+rVV10_at_250_C": {"equation": "O–H* + Hf(NMe₂)₄ → O–Hf(NMe₂)₃* + HNMe₂", "doubts": ["Some of these results are doubtful; see the notes after them."], "sort": "exchange of its NMe₂ with the face's O–H", "lengths_at_its_top_Å": {"O–H, parting": 1.1, "Hf–O, forming": 2.56}, "desorption_barrier_of_the_by_product_eV": {"r²SCAN+rVV10": 1.08, "rev-vdW-DF2": 0.94, "optB88-vdW": 1.08, "HSE06-D3(BJ)": 0.92, "ωB97M-V": 1.17, "spread": "0.25 eV (23%)"}, "vibrations": "calculated and estimated", "notes_on_the_results": {"doubts": ["Another proposed path, which might be lower, came to nothing in DFT."]}}, "other_reactions": [{"equation": "Hf(NMe₂)₄ → HfC₈H₂₄N₄(H)*, with what it took from the face in brackets", "no_result": "DFT followed it, but its top, its product or its rate was unsound, so its values are left out. As calculated it wasn't clearly faster than those that are given, though it might be."}, {"equation": "Hf(NMe₂)₄ → Hf(NMe₂)₃* + NMe₂*", "no_result": "DFT followed it, but its top, its product or its rate was unsound, so its values are left out. As calculated it wasn't clearly faster than those that are given, though it might be."}], "notes_on_the_results": {"doubts": ["The face has rearranged under the bound molecule, in that 1 of its Hf–O bonds parted. The binding includes that, and no barrier to it was searched for."]}}}, "inhibitor_on_the_clean_surfaces": {"oxidised W": {"cell": "1.46 nm², 105 atoms before the gas, 1×1 k-points and 540 eV", "doubts": ["Some of these results are doubtful; see the notes after them."], "whole_molecule": {"held_by": "1 hydrogen bond between its N and the face's H and 1 hydrogen bond between its H and the face's O", "shortest_distances_Å": {"its N to the face's H": 1.61, "its H to the face's O": 2.29}, "bader_charge_of_the_bound_molecule_e": 0.14, "binding_energy_eV": {"r²SCAN+rVV10": -1.09, "rev-vdW-DF2": -0.98, "optB88-vdW": -1.18, "HSE06-D3(BJ)": -1.11, "ωB97M-V": -1.07, "spread": "0.20 eV (18%)"}, "vibrations": "calculated", "desorption": {"log10_prefactor_per_second_at_250_C": 17.7, "log10_rate_constant_per_second": {"r²SCAN+rVV10": [5.8, 8.1, 9.7], "rev-vdW-DF2": [7.2, 9.2, 10.6], "optB88-vdW": [4.8, 7.3, 8.9], "HSE06-D3(BJ)": [5.6, 7.9, 9.5], "ωB97M-V": [6.1, 8.4, 9.8], "spread": [2.4, 1.9]}}}, "fastest_reaction_by_r²SCAN+rVV10_at_250_C": {"equation": "aniline → C₆H₇N(H)*, with what it took from the face in brackets", "doubts": ["Some of these results are doubtful; see the notes after them."], "sort": "a reaction in which the face's O–H bond parts", "bader_charge_of_the_gas's_atoms_at_its_end_e": 0.36, "reaction_energy_eV": {"r²SCAN+rVV10": -1.31, "rev-vdW-DF2": -1.26, "optB88-vdW": -1.45, "HSE06-D3(BJ)": -1.32, "ωB97M-V": -1.31, "spread": "0.19 eV (15%)"}, "vibrations": "calculated", "notes_on_the_results": {"doubts": ["No barrier was found on the path to its product. By r²SCAN+rVV10 at 250 °C its product mostly falls back, so its rate rests on the assumed further step, and would be higher if that is quicker."]}}, "other_reactions": [{"equation": "aniline → NHPh* + H*, by N–H scission", "r²SCAN+rVV10": {"reaction_energy_eV": -0.45}, "notes_on_the_results": {"doubts": ["At 250 °C its product mostly falls back."]}}, {"equation": "OH* + aniline → NHPh* + H₂O", "doubts": ["Some of these results are doubtful; see the notes after them."], "r²SCAN+rVV10": {"reaction_energy_with_the_by_product_in_the_gas_eV": 0.01, "the_same_with_the_product_settled_to_a_lower_form_which_the_rates_do_not_use_eV": -0.09}, "notes_on_the_results": {"doubts": ["Its top is a constrained structure, and no saddle."]}}], "notes_on_the_results": {"doubts": ["D3's coefficients for W switch near these structures, by a step of about 0.13 eV for each such atom, so HSE06-D3(BJ)'s values are less sure."]}}, "HfO₂": {"cell": "1.19 nm², 105 atoms before the gas, 1×1 k-points and 540 eV", "whole_molecule": {"held_by": "1 bond between its N and the face's Hf and 1 hydrogen bond between its H and the face's O", "shortest_distances_Å": {"its N to the face's Hf": 2.45, "its H to the face's O": 1.93}, "bader_charge_of_the_bound_molecule_e": 0.05, "binding_energy_eV": {"r²SCAN+rVV10": -1.4, "rev-vdW-DF2": -1.18, "optB88-vdW": -1.42, "HSE06-D3(BJ)": -1.54}, "vibrations": "calculated", "desorption": {"log10_prefactor_per_second_at_250_C": 18.3, "log10_rate_constant_per_second": {"r²SCAN+rVV10": [3.1, 6.0, 8.0], "rev-vdW-DF2": [5.7, 8.1, 9.7], "optB88-vdW": [2.8, 5.8, 7.8], "HSE06-D3(BJ)": [1.4, 4.7, 6.9], "ωB97M-V": [1.9, 5.1, 7.2], "spread": [3.4, 2.8]}}}, "fastest_reaction_by_r²SCAN+rVV10_at_250_C": {"equation": "OH* + aniline → NHPh* + H₂O", "sort": "condensation of its N–H with the face's O–H group", "lengths_at_its_top_Å": {"N–H, parting": 1.44, "H–O, forming": 1.11, "Hf–N, forming": 2.28}, "reaction_energy_with_the_by_product_in_the_gas_eV": {"r²SCAN+rVV10": 0.28, "rev-vdW-DF2": 0.39, "optB88-vdW": 0.29, "HSE06-D3(BJ)": 0.1, "ωB97M-V": 0.25, "spread": "0.29 eV (104%)"}, "desorption_barrier_of_the_by_product_eV": {"r²SCAN+rVV10": 0.63, "rev-vdW-DF2": 0.58, "optB88-vdW": 0.65, "HSE06-D3(BJ)": 0.58, "ωB97M-V": 0.6, "spread": "0.07 eV (11%)"}, "vibrations": "calculated", "log10_prefactor_per_second_at_250_C": 13.2}, "other_reactions": [{"equation": "aniline → aniline*, which only swaps a proton with the face", "doubts": ["Some of these results are doubtful; see the notes after them."], "r²SCAN+rVV10": {"reaction_energy_eV": -1.37}, "notes_on_the_results": {"doubts": ["At 250 °C its product mostly falls back.", "Its saddle is very loose, or another motion's.", "Bonds other than its own changed too, and the energies include that.", "Its product is the whole molecule again, so its energy is no scission's, and its rate is only that of the swap."]}}]}}, "inhibitor_layers": {"oxidised W": {"form": "a layer of C₆H₆N from aniline, held by N–W bonds, in place of some of the face's OH (aniline + OH* → C₆H₆N* + H₂O)", "doubts": ["Some of these results are doubtful; see the notes after them."], "molecules_in_the_cell": 4, "molecules_per_nm2": 2.7, "height_Å": 4.0, "bonds_to_the_face": {"N–W": {"for_each_molecule": 1.0, "mean_Å": 1.97}}, "hydrogen_bonds": {"its N–H to the face's O": {"for_each_molecule": 0.5, "mean_Å": 1.96}}, "share_of_the_face_hidden_from_above": 0.68, "widest_opening_from_above_Å": 4.5, "widest_opening_with_one_missing_Å": 6.2, "face's_protons_left_in_the_cell": {"O–H": 2}, "energy_of_adding_the_first_eV": {"r²SCAN+rVV10": -0.05, "rev-vdW-DF2": -0.04, "optB88-vdW": -0.14, "HSE06-D3(BJ)": -0.16, "spread": "0.12 eV"}, "notes_on_the_results": {"doubts": ["By r²SCAN+rVV10 this form wouldn't be taken up in 100 s at 100 Pa and then stay for a second, between 100 and 300 °C, so the layer may not form.", "D3's coefficients for W switch near these structures, by a step of about 0.13 eV for each such atom, so HSE06-D3(BJ)'s values are less sure."]}}, "HfO₂": {"form": "a layer of C₆H₆N from aniline, held by N–Hf bonds, in place of some of the face's OH (aniline + OH* → C₆H₆N* + H₂O)", "molecules_in_the_cell": 5, "molecules_per_nm2": 4.2, "height_Å": 4.2, "bonds_to_the_face": {"N–Hf": {"for_each_molecule": 1.6, "mean_Å": 2.26}}, "share_of_the_face_hidden_from_above": 0.95, "widest_opening_from_above_Å": 1.2, "widest_opening_with_one_missing_Å": 2.3, "face's_protons_left_in_the_cell": {"O–H": 3}, "energy_of_adding_the_first_eV": {"r²SCAN+rVV10": 0.23, "rev-vdW-DF2": 0.34, "optB88-vdW": 0.24, "HSE06-D3(BJ)": 0.04, "ωB97M-V": 0.19, "spread": "0.30 eV (130%)"}, "loss_by_heat": {"equation": "C₆H₆N* + H* → aniline", "doubts": ["Some of these results are doubtful; see the notes after them."], "reaction_energy_with_the_by_product_in_the_gas_eV": {"r²SCAN+rVV10": 1.11, "rev-vdW-DF2": 0.84, "optB88-vdW": 1.06, "HSE06-D3(BJ)": 1.26, "ωB97M-V": 1.13, "spread": "0.42 eV (38%)"}, "vibrations": "calculated and estimated", "log10_rate_per_molecule_per_second": {"r²SCAN+rVV10": [4.8, 6.9], "rev-vdW-DF2": [6.7, 8.0], "optB88-vdW": [0.9, 4.2, 6.4], "HSE06-D3(BJ)": [0.2, 3.6, 5.9], "ωB97M-V": [0.3, 3.7, 6.0]}, "notes_on_the_results": {"doubts": ["A stretch of its way has no located saddle, and a higher one may lie there.", "Its top has no imaginary vibration among the atoms that were moved, so it's very flat, or needs more of the face to move.", "The layer is crowded, in that its weakest molecule gains 0.5 eV less than a lone one in r²SCAN+rVV10. Any one molecule's loss can relieve that, so a fast loss may only thin the layer."]}}, "loss_by_H₂O": {"equation": "C₆H₆N* + H₂O → aniline + OH*", "doubts": ["Some of these results are doubtful; see the notes after them."], "reaction_energy_with_the_by_product_in_the_gas_eV": {"r²SCAN+rVV10": -0.2, "rev-vdW-DF2": -0.23, "optB88-vdW": -0.03, "HSE06-D3(BJ)": 0.04, "ωB97M-V": -0.04, "spread": "0.27 eV (135%)"}, "vibrations": "calculated", "log10_rate_per_molecule_per_second": {"r²SCAN+rVV10": [4.2, 4.4, 4.0], "rev-vdW-DF2": [3.8, 3.4, 3.1], "optB88-vdW": [4.4, 4.0, 3.7], "HSE06-D3(BJ)": [3.1, 2.9, 2.7], "ωB97M-V": [3.3, 3.4, 3.1]}, "notes_on_the_results": {"doubts": ["A stretch of its way has no located saddle, and a higher one may lie there.", "One of its bonds parts where no saddle was located, so its saddle is that of another stage.", "The layer is crowded, in that its weakest molecule gains 0.5 eV less than a lone one in r²SCAN+rVV10. Any one molecule's loss can relieve that, so a fast loss may only thin the layer."]}}, "notes_on_the_results": {"doubts": ["At 200 °C, with the inhibitor at 100 Pa and what it gives off at 0.1 Pa, this layer's free energy is about 1.2 eV a cell above that of the clean face, by r²SCAN+rVV10 and a lone molecule's thermal terms. So it would fill only with more of the inhibitor, or less of that gas."]}}}, "precursor_on_a_full_layer": {"oxidised W": "It wasn't calculated, since this layer isn't shown to stay at any of these temperatures, by any of the methods."}, "precursor_on_a_layer_with_one_molecule_missing": {"oxidised W": "It wasn't calculated, since this layer isn't shown to stay at any of these temperatures, by any of the methods."}, "comparison": {"about": "These are calculated steps on ideal slabs, and no forecast of whether or where a film grows, even where the methods agree. A rule that we built on such steps called 22 of 50 published cases of selective deposition rightly (44%), where always saying “no selectivity” gets 25. What follows comes from the same states as the rates above. The precursor's uptake is how often an empty site gains it for at least a second. Where the bound molecule stays that long, every collision is assumed to count, less any that a calculated saddle before that state turns back. Otherwise it's the collisions times the chance of its likeliest reaction that leaves its central atom there. It has a range where a product can fall back or carry that atom off, or where the whole molecule, if it ignored its neighbours, would fill most sites but leaves within a second, as the further step that uses that state up takes a second or no time. Where r²SCAN+rVV10 has a by-product leave within that second, its calculated exit is the further step, and gives no range. By our own criterion the inhibitor stays where a lone molecule takes the layer's form within 100 s at 100 Pa, and then can't return to the gas within a second. A form that loses an H to a metal, or an acidic one to a bare metallic nitride's N or a metal's adsorbed O (whose hop to the metal is assumed), stays instead unless it's over 0.2 eV uphill in free energy, with that H adsorbed or gone as H₂ at 0.1 Pa, and always where we lack the H's energy. The layer is then taken to be complete, unless heat removes one of its molecules, or takes one over the top of a scission on a metal (other than a β hydrogen's), within a second, which may only thin it, and the precursor then has no rate. Nor has it where a form that wouldn't last crosses such a top, or loses one of two fragments other than H, sooner than it returns to the gas. Otherwise, where no form stays the surface is taken to be clean, though a few molecules may still break there, and where only another form does, whose layer wasn't calculated, the precursor has no rate. A layer is full by our own cut-off on what a further molecule gains, and a missing molecule's site is as it was before the inhibitor came. Further bonds, cross-links and reactions of a molecule's leftover ligands are left out, and only a few sorts of loss were searched. A form that has given off a by-product is assumed not to return, though on a hydroxylated oxide it might, by taking a neighbouring OH's proton.", "the_inhibitor's_fate": {"oxidised W": {"r²SCAN+rVV10": ["reacts too slowly to stay", "reacts too slowly to stay", "reacts too slowly to stay"], "rev-vdW-DF2": ["reacts too slowly to stay", "reacts too slowly to stay", "reacts too slowly to stay"], "optB88-vdW": ["reacts too slowly to stay", "reacts too slowly to stay", "reacts too slowly to stay"], "HSE06-D3(BJ)": ["reacts too slowly to stay", "reacts too slowly to stay", "reacts too slowly to stay"]}, "HfO₂": {"r²SCAN+rVV10": ["thins or decomposes", "thins or decomposes", "thins or decomposes"], "rev-vdW-DF2": ["thins or decomposes", "thins or decomposes", "thins or decomposes"], "optB88-vdW": ["thins or decomposes", "thins or decomposes", "thins or decomposes"], "HSE06-D3(BJ)": ["thins or decomposes", "thins or decomposes", "thins or decomposes"], "ωB97M-V": ["reacts too slowly to stay", "thins or decomposes", "thins or decomposes"]}}, "log10_of_the_precursor's_uptake_on_oxidised W_over_that_on_HfO₂": {"without the inhibitor": {"r²SCAN+rVV10": [0.0, 0.0, 0.0], "rev-vdW-DF2": [0.0, 0.0, -0.2], "optB88-vdW": [0.0, 0.0, 0.0], "HSE06-D3(BJ)": [0.0, 0.0, 0.0], "spread": [0.0, 0.0, 0.2]}}, "at_250_C": {"the inhibitor": "By r²SCAN+rVV10, on oxidised W the inhibitor reacts too slowly to stay, and on HfO₂ it thins or decomposes. On oxidised W the inhibitor's own barrier is rough, as its top is no saddle. On HfO₂ heat removes a better-held molecule of the layer in very roughly 10^-5 s (C₆H₆N* + H* → aniline, +1.1 eV). What that leaves can differ from the calculated gap. On HfO₂ H₂O removes a better-held molecule of the layer in very roughly 10^-4 s (C₆H₆N* + H₂O → aniline + OH*, -0.2 eV). What that leaves can differ from the calculated gap.", "without the inhibitor": "By r²SCAN+rVV10, on oxidised W the precursor is taken up by reacting (Hf(NMe₂)₄ → HfC₈H₂₄N₄(H₂)*, with what it took from the face in brackets), at about 10^4 s⁻¹. On oxidised W DFT didn't search for a barrier on the way to that path's start, so the rate may be too high. On HfO₂ the precursor is taken up by reacting (O–H* + Hf(NMe₂)₄ → O–Hf(NMe₂)₃* + HNMe₂), at about 10^4 s⁻¹. Its calculated uptake is within tenfold on the two by all 4 methods. It's over 1 s⁻¹ on both by all 4 methods."}}, "run_times": {"about": "Measured hours of all the calculations that this pair draws on, most of which other records share. A card is a GPU.", "programs": ["dft", "dft", "PET-MAD-S 1.6.0", "simple-dftd3 1.7"], "r²SCAN+rVV10": {"core_hours": 803.39}, "rev-vdW-DF2": {"core_hours": 34.3}, "optB88-vdW": {"core_hours": 30.77}, "HSE06-D3(BJ)": {"core_hours": 34.21, "card_hours": 0.45}, "ωB97M-V": {"core_hours": 98.92, "card_hours": 0.78}, "searches, and other runs": {"core_hours": 532.19, "card_hours": 0.45}}}